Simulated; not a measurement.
{"formula": "Y5Ru2Ga", "space_group": "I4/mcm", "property": "plasma frequency and Fermi velocity", "method": {"name": "r²SCAN", "program": "The DFT code and BoltzTraP2 26.3.1", "known_error": "In our tests on 28 metals, its plasma frequencies missed the measured ones by 13% in the median and were mostly too high, most of all in the magnets Fe and FeSn, at 1.7 and 2.6 times the measured."}, "notes": ["BoltzTraP2 interpolated the bands from 6942 irreducible k-points. The sums over the Fermi surface are at 300 K, without spin–orbit coupling. The plasma frequency is Drude's, unscreened. All electrons are taken to have one mean free path λ, which isn't calculated. Correlations that make electrons heavier are left out.", "These are the figures of the magnetic order that is given, and can change much with that order."], "caution": "The crystal's structure or ground state is in some doubt; see the notes after the results.", "values": {"plasma_frequency_eV": 2.38, "rms_fermi_velocity_1e5_m_per_s": 2.78, "resistivity_times_mean_free_path_1e-16_ohm_m2": 25.7, "lowest_plasma_frequency_eV": 2.26, "highest_plasma_frequency_eV": 2.43, "resistivity_times_mean_free_path_along_best_axis_1e-16_ohm_m2": 25.2, "resistivity_times_mean_free_path_along_worst_axis_1e-16_ohm_m2": 26.8, "spin_polarisation_of_current_percent": -5}, "structure": {"cell": {"a": 7.612, "c": 13.48}, "sites": [["Y", "4c", 0, 0, 0], ["Y", "16l", 0.1644, 0.6644, 0.1369], ["Ru", "8h", 0.3637, 0.8637, 0], ["Ga", "4a", 0, 0, 0.25]], "relaxed_in": "r²SCAN", "starting_structure": "a calculated one from the Alexandria database"}, "ground_state": {"method": "r²SCAN", "program": "dft", "energy_above_hull_meV_per_atom": 29, "magnetic_order": "ferromagnetic", "kind_of_order_is_decided_in_this_method": false}, "notes_on_the_results": {"notes": ["The plasma frequency is 2.43 eV in the ab plane and 2.26 along c, with a root mean square of 2.38.", "The resistivity times λ is 25.2 × 10⁻¹⁶ Ω m² in the ab plane and 26.8 along c, with a harmonic mean of 25.7.", "The mean plasma frequency is 1.64 eV for the majority spin and 1.72 eV for the minority spin, which add in squares. In these sums the two spins have 0.34 and 0.34 states per eV and atom, with root-mean-square velocities of 2.72 and 2.85 × 10⁵ m/s. With one relaxation time, the current's spin polarisation is 5%, in favour of the minority spin.", "The remaining notes are on the crystal's structure and ground state.", "DFT often gives a metal weak moments that the real one lacks, so this one's may not be real."]}, "run_times": {"this_property": ["r²SCAN single point with band energies, 30 runs (16 atoms, 245 k-points, spin-polarised): from 47 s (bands at 27 k-points) to 2.5 min (bands at 534 k-points) on 16 vCPUs (AMD EPYC), summing to 55 min.", "BoltzTraP2, band interpolation and Boltzmann transport, 6 runs (16 atoms, 16 bands): from 3 s (27 irreducible k-points) to 51 s (2,555 irreducible k-points) on 4 vCPUs (Intel Xeon), summing to 76 s.", "BoltzTraP2, band interpolation and Boltzmann transport (16 atoms, 16 bands, 6,942 irreducible k-points): 4.3 min on 32 vCPUs (Intel Xeon).", "Together these used 17 vCPU-hours."]}}